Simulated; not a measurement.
{"formula": "Ag2BeSnTe4", "space_group": "I-42m", "property": "Bader charges", "method": {"name": "r²SCAN+rVV10, with Bader's analysis of the density", "program": "our DFT code", "known_error": "In our tests on over 100 crystals, our DFT code's and VASP's mean charges of an element differed by 0.01 e in the median, and by about 0.3 e at most, in perchlorates, where our DFT code's match a calculation with all the electrons."}, "notes": ["A Bader charge is not an oxidation state: in a salt it's usually smaller, and in an alloy it also counts how the atoms share the space.", "Our own script averages the atoms' charges, and gives any maximum of the density on a bond between two like atoms of a non-metal or metalloid to those atoms.", "Electrons between the atoms, as in an electride, count as an atom's unless the density has a maximum there.", "The values leave out spin–orbit coupling.", "The remaining notes are on the crystal's structure and ground state.", "r²SCAN+rVV10 puts Cu's and Ag's filled d levels too high, so such a compound's gap is typically 0.6 to 1.1 eV too narrow, and can close."], "structure": {"cell": {"a": 6.048, "c": 13.03}, "sites": [["Ag", "4d", 0, 0.5, 0.25], ["Be", "2a", 0, 0, 0], ["Sn", "2b", 0, 0, 0.5], ["Te", "8i", 0.2259, 0.2259, 0.1181]], "relaxed_in": "r²SCAN+rVV10", "starting_structure": "a calculated one, made by putting other elements into a structure from the Materials Project or the Crystallography Open Database and relaxing it with the learned potential PET-OMat"}, "values": {"mean_charges_e": {"Ag": 0.13, "Be": 1.54, "Sn": 0.82, "Te": -0.65}, "mean_basin_volumes_Å3": {"Ag": 24.6, "Be": 3.2, "Sn": 26.4, "Te": 39.9}}, "ground_state": {"method": "r²SCAN+rVV10", "program": "our DFT code", "energy_above_hull_meV_per_atom": 59, "magnetic_order": "none"}, "run_times": {"this_property": ["Our DFT code, r²SCAN+rVV10 single point with Bader charges (8 atoms, 392 k-points): 35 s on 4 vCPUs (Intel Xeon)."]}}